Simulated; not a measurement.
{"formula": "La2Ni3RhGe4", "space_group": "P-4m2", "property": "plasma frequency and Fermi velocity", "method": {"name": "r²SCAN", "program": "The DFT code and BoltzTraP2 26.3.1", "known_error": "In our tests on 28 metals, its plasma frequencies missed the measured ones by 13% in the median and were mostly too high, most of all in the magnets Fe and FeSn, at 1.7 and 2.6 times the measured."}, "notes": ["BoltzTraP2 interpolated the bands from 300 irreducible k-points. The sums over the Fermi surface are at 300 K, without spin–orbit coupling. The plasma frequency is Drude's, unscreened. All electrons are taken to have one mean free path λ, which isn't calculated. Correlations that make electrons heavier are left out.", "These are the figures of the magnetic order that is given, and can change much with that order."], "caution": "The crystal's structure or ground state is in some doubt; see the notes after the results.", "structure": {"cell": {"a": 4.192, "c": 9.908}, "sites": [["La", "2g", 0, 0.5, 0.2564], ["Ni", "1a", 0, 0, 0], ["Ni", "2g", 0, 0.5, 0.6212], ["Rh", "1b", 0.5, 0.5, 0], ["Ge", "1c", 0.5, 0.5, 0.5], ["Ge", "1d", 0, 0, 0.5], ["Ge", "2g", 0, 0.5, 0.8677]], "relaxed_in": "r²SCAN", "starting_structure": "a calculated one from the Alexandria database"}, "values": {"plasma_frequency_eV": 3.8, "rms_fermi_velocity_1e5_m_per_s": 4.15, "resistivity_times_mean_free_path_1e-16_ohm_m2": 15.1, "lowest_plasma_frequency_eV": 2.2, "highest_plasma_frequency_eV": 4.39, "resistivity_times_mean_free_path_along_best_axis_1e-16_ohm_m2": 11.4, "resistivity_times_mean_free_path_along_worst_axis_1e-16_ohm_m2": 41.1, "spin_polarisation_of_current_percent": 6}, "ground_state": {"method": "r²SCAN", "program": "dft", "energy_above_hull_meV_per_atom": 18, "magnetic_order": "ferromagnetic", "kind_of_order_is_decided_in_this_method": false}, "notes_on_the_results": {"notes": ["The plasma frequency is 4.39 eV in the ab plane and 2.20 along c, with a root mean square of 3.80.", "The resistivity times λ is 11.4 × 10⁻¹⁶ Ω m² in the ab plane and 41.1 along c, with a harmonic mean of 15.1.", "The mean plasma frequency is 2.77 eV for the majority spin and 2.60 eV for the minority spin, which add in squares. In these sums the two spins have 0.32 and 0.24 states per eV and atom, with root-mean-square velocities of 4.01 and 4.34 × 10⁵ m/s. With one relaxation time, the current's spin polarisation is 6%, in favour of the majority spin.", "The remaining notes are on the crystal's structure and ground state.", "The magnetic order is undecided, since the lowest states are too close to rank with confidence. DFT often gives a metal weak moments that the real one lacks, so this one's may not be real."]}, "run_times": {"this_property": ["r²SCAN single point with band energies, 5 runs (10 atoms, 576 k-points, spin-polarised): from 15 s (bands at 56 k-points) to 67 s (bands at 320 k-points) on 16 vCPUs (AMD EPYC), summing to 3.8 min.", "BoltzTraP2, band interpolation and Boltzmann transport, 3 runs (10 atoms, 14 bands): from 6 s (56 irreducible k-points) to 9 s (300 irreducible k-points) on 4 vCPUs (AMD EPYC), summing to 23 s.", "Together these used 62 vCPU-minutes."]}}